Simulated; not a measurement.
{"step": "Al(CH3)* + H* → Al* + CH4*", "face": "RuAl(100)", "about": "Part of a network of reactions for the thermal atomic layer deposition of RuAl on itself. The slab was cut from the crystal at rev-vdW-DF2's lattice (a = 2.993 Å), and is 8.8 Å thick, with its lowest 57% of atoms held and Al outermost. In rev-vdW-DF2 it had the lowest surface energy of 8 endings of 5 low-index faces that aren't polar, each in its smallest cell, at chemical potentials midway between those of the film's equilibria with its two neighbouring solids. In rev-vdW-DF2's tests of this slab with Cl, CO and an adatom, a finer k-mesh than the energies' moved an energy of adsorption by up to 0.02 eV (0.9%), a wider cell (where the site was the same) by 0.02 eV (0.9%), and more held layers by 0.02 eV (1.2%), where the percentages are of those energies' mean size.", "method": "Plane-wave PAW DFT in our DFT code. rev-vdW-DF2 made the structures and vibrations, from starts that learned potentials proposed, and r²SCAN+rVV10, optB88-vdW and RPBE are single points on those structures. optB88-vdW is close kin to rev-vdW-DF2, so their agreement shows little, and RPBE has no dispersion, so it binds large fragments too weakly. A star marks what is adsorbed. Each fragment is alone in its cell on a clean face, where a film that grows is crowded and rough. Energies are electronic, with no zero-point energy unless they say so. The slab is Al48Ru36, with its lowest 48 atoms held, in a cell of 1.07 nm² by 27.5 Å, with a dipole correction. Its k-mesh is 2×2 shifted for structures and 3×3 for energies, which are extrapolated from a Gaussian smearing of 0.2 eV. Each energy had a search for lower electronic states. rev-vdW-DF2's also tested for a magnet, and the other methods have spin only where it found one. Wavenumbers are with the slab held still, so by the reduced mass the stretch of a bond to one of its atoms is too low, by up to about half where that atom is much the lighter. Reactants and products are each at their lowest found, and apart, from runs that aren't among those timed here. Atoms count as bonded within 1.22 times the sum of their covalent radii plus 0.1 Å, and hollows of different stacking aren't told apart.", "search": "The learned potential PET-MAD began 18 scans and 40 guesses with the bonds half made, and refined the lowest, which it also tried at 24 other places. Another learned potential climbed from 32 copies of the lowest tops. DFT tried 3 of the lowest paths, and a lower one may exist. Moves between sites and conformers are taken to be faster than the step. One calculator jumped between all these structures, which is the likely cause of any warning on its trajectory's energy.", "known_errors": ["Against 15 barriers of small molecules on Ru, Rh, Ir and NiAl, derived from measurements (three are those of functionals that match molecular beams, one of them RPBE), the mean absolute error was 0.41 eV (46% of the mean size) in rev-vdW-DF2, 0.50 (55%) in r²SCAN+rVV10, 0.35 (39%) in optB88-vdW and 0.16 (18%) in RPBE. On average rev-vdW-DF2 put the 7 from the gas 0.56 eV (77%) too low, the 5 splittings on the surface 0.29 eV (31%) too low and the 3 recombinations 0.28 eV (22%) too high. In rev-vdW-DF2, 29 differences between them of over 0.2 eV (0.87 on average) were 58% off, and 86% had the right sign. So rev-vdW-DF2 missed our pass mark (0.2 eV and 25%, with differences under 50% off and 85% right in sign). RPBE met it. Trends between faces are barely tested. No measured case had a halogen, a precursor or a large ligand, or was on Mo or a silicide.", "In all 26 whole reactions that were checked against tabulated enthalpies (of metal halides, carbonyls and RuO₄), all four methods put the way from the gaseous precursor to the film too far uphill, by a mean 1.6 to 1.9 eV a molecule (47% to 57% of the mean size). Their spread doesn't show this error, and how it's shared among the steps is unknown.", "A random 162 steps were searched again on PET-MAD alone, about three times as hard and from another seed. In rev-vdW-DF2 its top was over 0.1 eV lower (about 14% of a typical barrier) in 24, and that much higher in 11. Only 10 of the lower ones were converged saddles that lead to the products, and those were at most 0.5 eV lower.", "As a test of the program alone, VASP made r²SCAN+rVV10 single points on the same structures for 1099 steps of smaller fragments without spin. Its barriers differed from our DFT code's by a mean 0.004 eV (0.6% of their mean size), and by at most 0.03."], "outcome": "The top is a saddle that was converged on DFT's forces, with a negative curvature along its mode. DFT relaxations from its two sides gave the structures before and after it. Those could stop at 0.05 eV/Å, so either may be a shelf and no true minimum.", "top_above_the_reactants_eV": {"rev-vdW-DF2": 1.43, "r²SCAN+rVV10": 1.4, "optB88-vdW": 1.51, "RPBE": 1.41, "range": "0.11 eV, 8% of their mean size (0.11 eV without RPBE)"}, "reaction_energy_eV": {"rev-vdW-DF2": -0.24, "r²SCAN+rVV10": -0.29, "optB88-vdW": -0.21, "RPBE": -0.46, "range": "0.25 eV, 83% of their mean size (0.08 eV without RPBE)", "signs": "agree"}, "rates": {"about": "By transition-state theory, at kT/h over the highest in free energy of the top and the two sides, with no tunnelling, diffusion or count of equivalent paths. Where two fragments meet, a constant is per site, and is to be multiplied by both coverages. The adsorbate's atoms vibrate harmonically on a rigid slab, with imaginary modes and those under 50 cm⁻¹ raised to that, which understates the entropy of what is loosely bound.", "°C": [200, 300, 400], "forward": {"rev-vdW-DF2_zero_point_change_to_the_top_eV": -0.02, "rev-vdW-DF2_prefactor_over_the_top_at_300_°C_per_s": "2.0e+13", "log10_rate_constant_per_s": {"rev-vdW-DF2": [-1.7, 1.0, 2.8], "r²SCAN+rVV10": [-1.4, 1.2, 3.0], "optB88-vdW": [-2.6, 0.2, 2.2], "RPBE": [-1.5, 1.1, 3.0], "range": [1.2, 1.0, 0.8], "range_without_RPBE": [1.2, 1.0, 0.8]}}, "backward": {"rev-vdW-DF2_zero_point_change_to_the_top_eV": -0.14, "rev-vdW-DF2_prefactor_over_the_top_at_300_°C_per_s": "4.3e+10", "log10_rate_constant_per_s": {"rev-vdW-DF2": [-5.6, -2.8, -0.8], "r²SCAN+rVV10": [-5.8, -3.0, -1.0], "optB88-vdW": [-6.2, -3.3, -1.2], "RPBE": [-7.7, -4.5, -2.3], "range": [2.1, 1.7, 1.5], "range_without_RPBE": [0.6, 0.5, 0.4]}}}, "in_rev-vdW-DF2": {"apart": {"Al(CH3)*": "Al to 4 Al and 1 Ru; C to 1 Al", "H*": "H to 1 Al", "Al*": "Al to 4 Al", "CH4*": "no bond to the slab"}, "along_the_path": {"before": {"eV_against_the_top_on_the_structures_mesh": -2.04, "parting_Al1–C2_Å": 2.1, "forming_C2–H6_Å": 2.85, "bonded": "Al to 4 Al and 1 Ru; C to 1 Al; H to 1 Al"}, "top": {"eV_against_the_top_on_the_structures_mesh": 0.0, "parting_Al1–C2_Å": 2.33, "forming_C2–H6_Å": 1.48, "bonded": "Al to 4 Al"}, "after": {"eV_against_the_top_on_the_structures_mesh": -1.69, "parting_Al1–C2_Å": 4.9, "forming_C2–H6_Å": 1.1, "bonded": "Al to 4 Al"}}, "at_the_top": {"bonds_to_the_slab_Å": {"Al1–Al(s)": [2.65, 2.74, 2.81, 3.08]}, "own_bonds_Å": {"Al1–C2": 2.33, "C2–H3": 1.1, "C2–H4": 1.1, "C2–H5": 1.1, "Al1–H6": 1.77}, "bader_charge_e": -0.58, "bader_charges_e": {"Al1": 0.24, "C2": -0.38, "H3": 0.02, "H4": 0.02, "H5": 0.02, "H6": -0.51}, "work_function_eV": {"clean": 3.36, "with_it": 3.62}, "largest_move_of_a_slab_atom_Å": 0.17, "wavenumbers_cm-1": "1442i 68 91 129 142 150 192 351 476 745 895 1112 1363 1377 1510 2915 2995 3040", "structure_Å": "Al1 0.00 0.00 1.94; C2 -1.27 1.62 3.04; H3 -1.33 1.06 3.99; H4 -0.49 2.40 3.11; H5 -2.23 2.11 2.84; H6 -1.65 0.64 2.01; Al(s) -0.52 2.32 -0.02; Al(s) 1.92 0.67 0.09; Al(s) -2.17 -0.22 0.16; Al(s) 0.26 -1.87 0.08"}}, "notes_on_the_results": {"doubts": ["The minimum just before the top, with the reactants side by side, lies 0.62 eV below them apart, so the barrier from there is that much higher."]}, "run_times": ["a search for a fragment's poses with the learned potential PET-MAD (89 atoms): 136 s on 16 vCPUs (AMD EPYC).", "a search for a step's saddles with the learned potential PET-MAD (90 atoms): 2,055 s on 16 vCPUs (AMD EPYC).", "rev-vdW-DF2 search for a saddle and its ends in our DFT code, with the learned potential PET-MAD choosing the steps, 2 runs (90 atoms): 647 to 1,136 s each on 16 vCPUs (AMD EPYC).", "rev-vdW-DF2 relaxation of a slab in our DFT code (84 atoms): 28 s on 16 vCPUs (AMD EPYC).", "rev-vdW-DF2 single point on a slab in our DFT code, with a search for lower electronic states, 3 runs (84 to 90 atoms): 16 to 346 s each on 16 vCPUs (AMD EPYC).", "r²SCAN+rVV10 single point on a slab in our DFT code, with a search for lower electronic states, 2 runs (84 to 90 atoms): 105 to 174 s each on 16 vCPUs (AMD EPYC).", "optB88-vdW single point on a slab in our DFT code, with a search for lower electronic states, 2 runs (84 to 90 atoms): 30 to 65 s each on 16 vCPUs (AMD EPYC).", "RPBE single point on a slab in our DFT code, with a search for lower electronic states, 2 runs (84 to 90 atoms): 25 to 44 s each on 16 vCPUs (AMD EPYC).", "searches for saddles and their ends with a learned potential, and not DFT (90 atoms): 16 s on one shared H100.", "rev-vdW-DF2 force constants of an adsorbate by finite differences in our DFT code (90 atoms): 575 s on 16 vCPUs (AMD EPYC)."]}